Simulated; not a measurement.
{"subject": "a clean grain boundary", "material": "Rh (fcc)", "boundary": "Σ29 (423)[11-2] symmetric tilt boundary", "method": "Plane-wave PAW DFT in our DFT code, at 0 K, without vibrations or spin–orbit coupling. The cell is a periodic bicrystal of 66 atoms, with two equivalent boundaries about 12 Å apart. r²SCAN relaxed its atoms (to 0.01 eV/Å, from a shaken start in place of the program's test for saddles) and its third vector, with the other two held at r²SCAN's bulk lattice. The boundary's energy is the bicrystal's excess over the perfect crystal, on the same k-points in the plane. The work of separation is the energy to part one boundary into two faces in the same repeat, so it has no plastic work and no larger reconstruction. The faces are as the cut leaves them, and may keep part of the boundary. r²SCAN relaxed the faces on a coarser mesh, and their energy is on the bicrystal's. The values in PBEsol and RPBE are single points on r²SCAN's structures, scaled evenly to each method's own bulk volume. The bicrystal's mesh has 86 k-points, a Gaussian smearing of 0.15 eV is extrapolated to none, and the smooth cutoff's middle is 450 eV in r²SCAN, 450 eV in PBEsol and 450 eV in RPBE. The search for lower electronic states was on for these energies.", "search": "Potentials only proposed the structures. 1,367 trials, many with annealing, varied the grains' slide and the boundary's number of atoms, in repeats of up to 2 coincidence cells. Most ran on the learned potential NEP89, and the learned potential PET-MAD ranked the best. The first two searches, which were independent, ended on the same energy. r²SCAN relaxed 3 candidates, and this is the lowest that ended soundly, or the simplest within 0.003 J/m² plus 0.7% of it. The cut is the weakest that the potential found among 59 flat and wavy ones.", "lab_check": "This sort missed its lab check, of clean boundaries in metals. The median of three of our higher-energy boundaries stood for a polycrystal. The energies were measured hot, and ours are at 0 K. Works of separation are unchecked.", "our_tests": "These are of samples from all our crystals. Of 62 boundaries searched again, about three times as long and from other seeds, 4 fell by 3 to 5% in energy and no other by over 1%. In 30, grains 1.7 times as thick changed the energy by 1.3% on average (at most 6.5%), and the excess volume by 0.03 Å (10% of its mean). Relaxing 13 again, with no symmetry and the program's own tolerances and test for saddles, left 12 within 0.5%, while one grain of the other transformed. On six, VASP's r²SCAN was within 3% of our DFT code's in the work of separation, and in the energy within 4%, or 0.003 J/m² for a twin of 0.02.", "geometry": {"relation": "The upper grain is the lower one turned by 180° about the boundary's normal.", "disorientation_deg": 46.4, "lower_grain's_directions": {"x": "[11-2]", "y": "[-7 11 2]"}, "r²SCAN_lattice_constants_A": [3.801, 3.801, 3.801], "in_series": ["symmetric tilt about [11-2], at 149.6° (the tilt angle, which is 0° on (1-10))"]}, "boundary_energy_J_m2": {"r²SCAN": 1.354, "PBEsol": 1.513, "RPBE": 1.224}, "work_of_separation_J_m2": {"r²SCAN": 3.79, "PBEsol": 4.09, "RPBE": 2.95}, "agreement": "The methods agree on the sign of the boundary's energy, and span 21% of r²SCAN's value. The methods agree on the sign of the work of separation, and span 30% of r²SCAN's value.", "r²SCAN_form": {"about": "A bond joins atoms within 3.24 Å. An atom is disturbed if its nearest shells, of twelve or more atoms, lie, as a root mean square, over a tenth of the shortest bond from their places in either grain. A hole's radius is the distance from its middle to the nearest nucleus. Counts are for one boundary.", "excess_volume_A3_per_A2": 0.28, "repeat_in_coincidence_cells": 1, "repeat's_area_A2": 38.9, "the_boundary's_plane_is": "a glide plane", "disturbed_atoms_per_nm2": 36.0, "net_bonds_missing_per_nm2": 20.6, "bonds_cut_in_separation_per_nm2": 36.0, "shortest_distances_A": {"bicrystal": {"Rh–Rh": 2.46}, "bulk": {"Rh–Rh": 2.69}}, "roomiest_hole's_radius_A": {"bicrystal": 2.19, "bulk": 1.9}}, "r²SCAN_sites": {"about": "The 7 most disturbed of the boundary's unlike sites, and then the bulk's.", "columns": ["element", "height_over_the_boundary_A", "in_each_repeat", "bonds", "shortest_bond_A", "mean_bond_A", "voronoi_volume_A3", "bader_charge_e"], "rows": [["Rh", 0.51, 2, 9, 2.46, 2.56, 13.7, -0.02], ["Rh", 1.42, 2, 11, 2.53, 2.67, 14.3, -0.01], ["Rh", 0.57, 2, 11, 2.63, 2.72, 15.2, 0.01], ["Rh", 1.69, 2, 12, 2.57, 2.74, 14.5, -0.02], ["Rh", 2.02, 2, 11, 2.57, 2.7, 14.8, -0.01], ["Rh", 1.05, 2, 11, 2.46, 2.7, 14.6, 0.0], ["Rh", 2.45, 2, 11, 2.57, 2.68, 14.5, 0.0], ["Rh", "bulk", null, 12, 2.69, 2.69, 13.7, 0.0]]}, "r²SCAN_other_forms": [{"repeat_in_coincidence_cells": 2, "boundary_energy_J_m2": 1.472, "excess_volume_A3_per_A2": 0.29}, {"repeat_in_coincidence_cells": 1, "boundary_energy_J_m2": 1.474, "excess_volume_A3_per_A2": 0.29}], "r²SCAN_structure": {"about": "The relaxed bicrystal, in Cartesian Å. One boundary lies at z = 11.92, and the other at about 0.", "cell": [[4.655, 0.0, 0.0], [1.552, 8.356, 0.0], [0.0, 0.0, 23.841]], "atoms": ["Rh 1.15 1.90 0.51", "Rh 3.50 0.64 0.57", "Rh 2.76 7.79 1.05", "Rh 4.99 6.44 1.42", "Rh 2.74 5.03 1.69", "Rh 5.04 3.83 2.02", "Rh 2.72 2.52 2.45", "Rh 0.36 1.22 2.83", "Rh 4.28 8.28 3.14", "Rh 1.95 6.98 3.50", "Rh 4.27 5.68 3.85", "Rh 1.94 4.39 4.17", "Rh 4.27 3.10 4.55", "Rh 1.93 1.80 4.92", "Rh 4.26 0.49 5.26", "Rh 3.50 7.57 5.63", "Rh 1.16 6.27 5.96", "Rh 3.49 4.97 6.29", "Rh 1.17 3.69 6.66", "Rh 3.50 2.38 7.00", "Rh 1.16 1.08 7.37", "Rh 5.04 8.14 7.76", "Rh 2.72 6.85 8.07", "Rh 5.03 5.56 8.42", "Rh 2.71 4.25 8.78", "Rh 5.07 2.96 9.09", "Rh 2.71 1.66 9.47", "Rh 0.39 0.34 9.90", "Rh 4.24 7.51 10.23", "Rh 2.00 6.10 10.50", "Rh 4.22 4.74 10.87", "Rh 1.93 3.53 11.35", "Rh 4.28 2.27 11.41", "Rh 5.05 6.45 12.43", "Rh 2.70 7.71 12.49", "Rh 3.45 0.56 12.97", "Rh 1.22 1.92 13.34", "Rh 3.46 3.33 13.61", "Rh 1.17 4.52 13.94", "Rh 3.49 5.84 14.37", "Rh 5.84 7.14 14.75", "Rh 1.93 0.07 15.06", "Rh 4.26 1.38 15.42", "Rh 1.94 2.67 15.77", "Rh 4.27 3.96 16.09", "Rh 1.94 5.26 16.47", "Rh 4.28 6.56 16.84", "Rh 1.95 7.87 17.18", "Rh 2.71 0.79 17.55", "Rh 0.39 2.09 17.88", "Rh 2.72 3.39 18.21", "Rh 5.04 4.67 18.58", "Rh 2.71 5.98 18.92", "Rh 5.05 7.27 19.29", "Rh 1.16 0.21 19.68", "Rh 3.49 1.51 19.99", "Rh 1.17 2.80 20.34", "Rh 3.50 4.10 20.70", "Rh 1.14 5.40 21.01", "Rh 3.49 6.70 21.39", "Rh 5.82 8.01 21.82", "Rh 1.97 0.85 22.15", "Rh 4.21 2.26 22.42", "Rh 1.99 3.62 22.79", "Rh 4.28 4.82 23.27", "Rh 1.93 6.08 23.33"]}, "notes_on_the_results": {"doubts": ["In r²SCAN the cleaved cell is spin-polarised."]}, "run_times": ["search for the boundary's low forms, on the learned potential NEP89 (in LAMMPS) and the learned potential PET-MAD, 2 runs: 293 to 316 s each on 16 vCPUs (Intel Xeon).", "r²SCAN relaxation of the bulk, in our DFT code (1 atoms): 15 s on 16 vCPUs (AMD EPYC).", "r²SCAN relaxation of one form of the boundary, with single points of it and of the perfect crystal, in our DFT code, 2 runs (66 atoms): 299 to 376 s each on 16 vCPUs (AMD EPYC).", "r²SCAN relaxation of one form of the boundary, with single points of it and of the perfect crystal, in our DFT code (134 atoms): 411 s on 32 vCPUs (AMD EPYC).", "r²SCAN single points of the bicrystal and the perfect crystal, in our DFT code, 2 runs (66 atoms): 712 to 763 s each on 16 vCPUs (AMD EPYC).", "search for the weakest cut, on the learned potential PET-MAD (66 atoms): 53 s on 16 vCPUs (Intel Xeon).", "r²SCAN relaxation and single point of the cleaved cell, in our DFT code (66 atoms): 3,133 s on 16 vCPUs (AMD EPYC).", "PBEsol relaxation of the bulk, in our DFT code (1 atoms): 12 s on 16 vCPUs (AMD EPYC).", "PBEsol single points of the bicrystal and the perfect crystal, in our DFT code (66 atoms): 342 s on 16 vCPUs (AMD EPYC).", "PBEsol single point of the cleaved cell, in our DFT code (66 atoms): 737 s on 16 vCPUs (AMD EPYC).", "RPBE relaxation of the bulk, in our DFT code (1 atoms): 13 s on 16 vCPUs (AMD EPYC).", "RPBE single points of the bicrystal and the perfect crystal, in our DFT code (66 atoms): 440 s on 16 vCPUs (AMD EPYC).", "RPBE single point of the cleaved cell, in our DFT code (66 atoms): 900 s on 16 vCPUs (AMD EPYC).", "r²SCAN single points of the bicrystal and the perfect crystal, in our DFT code (134 atoms): 2,139 s on 32 vCPUs (AMD EPYC)."]}